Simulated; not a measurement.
{"formula": "NiRu4Ir7", "space_group": "P-1", "property": "plasma frequency and Fermi velocity", "method": {"name": "r²SCAN", "program": "The DFT code and BoltzTraP2 26.3.1", "known_error": "In our tests on 28 metals, its plasma frequencies missed the measured ones by 13% in the median and were mostly too high, most of all in the magnets Fe and FeSn, at 1.7 and 2.6 times the measured."}, "notes": ["These are the figures of the magnetic order that is given, and can change much with that order."], "caution": "Some of these results are doubtful; see the notes after them.", "structure": {"cell": {"a": 4.649, "b": 5.372, "c": 7.116, "alpha": 100.92, "beta": 109.04, "gamma": 90.04}, "sites": [["Ni", "1a", 0, 0, 0], ["Ru", "2i", 0.0007, 0.8336, 0.3365], ["Ru", "2i", 0.4995, 0.5834, 0.3333], ["Ir", "1c", 0, 0.5, 0], ["Ir", "2i", 0.0027, 0.3336, 0.3384], ["Ir", "2i", 0.497, 0.2493, 0.9992], ["Ir", "2i", 0.5, 0.9177, 0.6662]], "relaxed_in": "r²SCAN", "starting_structure": "a calculated one from the Alexandria database"}, "values": {"plasma_frequency_eV": null, "rms_fermi_velocity_1e5_m_per_s": null, "resistivity_times_mean_free_path_1e-16_ohm_m2": null}, "ground_state": {"method": "r²SCAN", "program": "dft", "energy_above_hull_meV_per_atom": 35, "magnetic_order": "antiferromagnetic", "kind_of_order_is_decided_in_this_method": false}, "notes_on_the_results": {"notes": ["The sums over the Fermi surface are at 300 K, without spin–orbit coupling. The plasma frequency is Drude's, unscreened. All electrons are taken to have one mean free path λ, which isn't calculated. Correlations that make electrons heavier are left out. The figures below failed a check, so they are only a guide, and aren't given as values.", "The plasma frequency is 4.92 eV at 7° from b, 4.65 at 6° from the normal to the bc plane and 4.38 at 13° from c, with a root mean square of 4.66. The root-mean-square velocity is 3.47 × 10⁵ m/s. On their own k-mesh, these sums have 0.95 states per eV and atom at the Fermi level.", "The resistivity times λ is 7.83 × 10⁻¹⁶ Ω m² at 5° from b, 8.48 at 5° from the normal to the bc plane and 9.82 at 13° from c, with a harmonic mean of 8.64.", "These figures aren't settled: between the two densest k-meshes that were used, the lowest, the middle and the highest plasma frequency differ by 0.43, 0.42 and 0.59 eV, and their root mean square by 10%.", "These figures fail our check of the slopes at some points, where the interpolated ones are about 10% too shallow.", "The remaining notes are on the crystal's structure and ground state.", "The magnetic order is undecided, since the lowest states are too close to rank with confidence. Only some starts reach its moments, and DFT often gives such a metal moments that the real one lacks, so this one's may not be real.", "The moments vanish in a run with spin–orbit coupling, so the magnetic order that is given may exist only without it."]}, "run_times": {"this_property": ["r²SCAN single point with band energies, 56 runs (24 atoms, 312 k-points, spin-polarised): from 1.9 min (bands at 122 k-points) to 7.9 min (bands at 259 k-points) on 16 vCPUs, summing to 3.8 h.", "BoltzTraP2, band interpolation and Boltzmann transport, 4 runs (24 atoms): from 7 s (34 bands, 122 irreducible k-points) to 41 s (38 bands, 2,522 irreducible k-points) on 4 vCPUs, summing to 69 s.", "BoltzTraP2, band interpolation and Boltzmann transport (24 atoms, 38 bands, 8,012 irreducible k-points): 2.3 min on 32 vCPUs (AMD EPYC).", "Together these used 62 vCPU-hours."]}}